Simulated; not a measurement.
{"material": "amorphous Hf₆₉Sc₃₁ oxynitride with 23% N", "nominal_atomic_percent": {"Hf": 25.99, "N": 14.34, "O": 47.99, "Sc": 11.68}, "how_its_cells_were_made": "The learned potential PET-MAD-S 1.6 cooled 6 melts of about 100 atoms (starting temperature 4200 to 4500 K) at 93 to 98 K/ps, with its pressure corrected to DFT's, to 45% of their starting temperature, and then to 300 K in a few ps. VASP, in r²SCAN+rVV10 without spin, then relaxed each glass's atoms and volume at 0 K. Springs kept the hot anions from pairing. So fast a quench leaves more disorder than a real glass has, and the composition may really crystallise or unmix.", "cell": "Number 2 of 6. One cell's values scatter about the glass's.", "atoms_in_the_cell": {"Hf": 27, "N": 15, "O": 48, "Sc": 11}, "structure": {"method": "A learned potential's quench, last relaxed in r²SCAN+rVV10 by our DFT code.", "cubic_cell_side_angstrom": 10.719, "positions_angstrom": {"Hf": [[3.45, 8.54, 9.86], [3.38, 0.3, 3.94], [9.22, 0.98, 7.56], [3.15, 6.23, 7.54], [7.18, 1.35, 2.06], [4.93, 3.44, 3.61], [10.08, 2.32, 10.31], [9.22, 3.16, 4.82], [1.86, 2.66, 2.83], [10.12, 0.37, 2.49], [1.26, 8.16, 5.02], [4.14, 0.46, 0.96], [3.75, 10.03, 7.02], [8.75, 9.37, 5.1], [8.91, 8.09, 1.94], [6.0, 10.72, 9.16], [0.44, 6.63, 10.37], [7.16, 5.21, 2.15], [10.7, 3.97, 7.6], [6.23, 1.39, 5.79], [9.5, 9.85, 10.18], [5.39, 8.7, 2.65], [8.07, 6.06, 5.09], [6.38, 7.46, 10.54], [0.87, 0.56, 5.47], [5.95, 4.18, 7.1], [3.03, 2.87, 6.7]], "N": [[2.14, 7.54, 0.42], [4.78, 3.08, 5.69], [1.04, 2.99, 9.06], [10.55, 0.6, 9.19], [6.22, 5.21, 4.0], [3.53, 9.66, 2.54], [9.57, 6.39, 1.05], [1.26, 0.71, 3.31], [10.42, 9.4, 1.31], [5.16, 9.18, 0.11], [3.09, 4.55, 3.52], [2.36, 9.83, 5.47], [3.79, 1.87, 2.54], [8.05, 7.87, 6.29], [10.4, 2.23, 6.23]], "O": [[8.85, 7.52, 3.89], [3.94, 4.71, 0.56], [1.35, 7.03, 3.33], [3.44, 2.17, 10.4], [6.3, 3.35, 1.81], [2.29, 2.13, 4.95], [8.86, 3.8, 0.44], [4.79, 0.05, 5.39], [7.87, 0.27, 5.99], [2.93, 8.29, 7.82], [10.33, 8.21, 9.3], [7.97, 10.61, 8.85], [2.35, 10.33, 0.25], [5.61, 9.29, 7.69], [7.91, 8.83, 0.26], [5.96, 1.33, 0.11], [2.42, 1.01, 7.29], [8.71, 4.76, 3.34], [5.58, 1.35, 7.75], [4.71, 7.0, 9.2], [6.6, 5.42, 0.17], [7.58, 7.09, 8.98], [8.95, 1.94, 3.22], [1.76, 4.48, 6.52], [7.42, 5.5, 7.01], [9.09, 2.95, 8.56], [0.35, 3.85, 3.66], [5.61, 8.15, 4.52], [0.21, 7.29, 6.35], [6.46, 3.76, 8.97], [0.46, 2.32, 1.33], [8.87, 0.9, 0.75], [3.87, 4.19, 8.13], [2.75, 6.75, 5.56], [9.66, 4.94, 5.79], [10.63, 9.62, 4.25], [9.92, 5.53, 8.76], [5.86, 10.65, 2.25], [3.78, 10.52, 9.03], [1.2, 4.91, 0.78], [4.99, 6.04, 6.6], [10.16, 10.18, 6.58], [4.29, 7.01, 2.52], [1.82, 5.81, 8.97], [7.55, 3.03, 6.07], [6.37, 1.89, 3.85], [6.86, 7.31, 1.92], [8.32, 10.09, 3.11]], "Sc": [[1.49, 5.26, 4.59], [5.35, 3.43, 10.64], [10.17, 4.55, 1.83], [2.51, 4.1, 9.96], [8.07, 4.87, 9.51], [4.56, 6.46, 4.48], [9.47, 7.28, 7.72], [6.36, 7.44, 7.37], [1.72, 9.02, 1.74], [2.86, 5.91, 1.76], [2.01, 1.01, 9.36]]}}, "density": {"method": "The volume that VASP's r²SCAN+rVV10 gave after the learned potential's quench.", "known_error": "It was 4% from the measured density (root mean square) in 45 oxide glasses and dense films.", "g_per_cm3": 8.48}, "thermal_conductivity": {"method": "Calculated by the harmonic theory of Allen and Feldman, in r²SCAN+rVV10 without spin, by our plane-wave PAW DFT code. That relaxed the cell's atoms again at its volume, to 0.003 eV/Å, and found its force constants by perturbation theory, at 500 eV and Γ. They were interpolated to 4×4×4 wavevectors, with the long-ranged forces of the Born charges. A mode's diffusivity sums its couplings to the others by the heat flux, and we gave that sum's delta function a Gaussian's standard deviation of 1.1 meV, which is four spacings of the lower half of the modes. The modes have Bose–Einstein statistics, and the structure is frozen at every temperature. Anharmonicity, the long free paths of sound waves, any electrons' heat and a film's interfaces are left out.", "known_error": "It usually reads low, and it failed its check on films. For about 55 bulk oxide glasses at room temperature, it gave a median 0.8 of the measured value, and 0.65 to 1.1 for eight in ten. About a quarter of those were measured as diffusivities, which we multiplied by our own heat capacities. For 19 oxide and nitride films the median was 0.8 too, but that range was 0.5 to 1.6, and it predicted the changes between one laboratory's films no better than assuming none. In–Zn and In–Ga–Zn oxides read 0.45 to 0.75, and no oxide of Hf or Zr could be checked. Other temperatures are nearly unchecked, and the cold values can be much lower still, as Si₃N₄'s was at 100 K.", "cautions": ["Some of these results are doubtful; see the notes after them."], "at_300_k_w_per_m_k": 0.893, "along_x_y_and_z_at_300_k_w_per_m_k": [0.839, 0.894, 0.947], "by_temperature_w_per_m_k": {"100 K": 0.434, "150 K": 0.603, "200 K": 0.732, "250 K": 0.826, "300 K": 0.893, "400 K": 0.977, "500 K": 1.02, "600 K": 1.05}, "notes_on_the_results": {"cautions": ["In this cell, some interpolated modes away from Γ are imaginary, and are left out."]}}, "dielectric_response": {"method": "Perturbation theory in r²SCAN+rVV10 by our DFT code, on a shifted 2×2×2 mesh, with the ions' part from the harmonic modes at Γ. One soft mode can dominate that part in a cell.", "known_error": "These weren't themselves checked against measurements. In 356 oxide cells both constants were a median 2% above those of a method in VASP, whose static constant erred by about 25% against measured oxides. That one was 1.6 to 1.8 times too high for five of nine films with much La or Zr, and only 0.4 to 0.6 of the four highest measured constants, those of Nb₂O₅, SrTa₂O₆, LaLuO₃ and a bismuth borate.", "electronic_dielectric_constant": 5.23, "static_dielectric_constant": 28.2, "mean_born_charges_e": {"Hf": 4.94, "N": -3.24, "O": -2.64, "Sc": 3.81}}, "run_times": ["r²SCAN+rVV10 relaxation, perturbation theory with a field and Allen–Feldman sums in our DFT code (101 atoms): 839 s on 16 vCPUs (AMD EPYC)."]}